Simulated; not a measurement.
{"formula": "Ca3Sb2Te2S4", "space_group": "R-3m", "property": "electric field gradients and quadrupole couplings", "method": {"name": "r²SCAN+rVV10", "program": "dft", "known_error": "In our tests on 74 crystals, 83 quadrupole couplings of various elements lay typically 10% from the measured ones, and within 25% four times in five, though small ones can be far off."}, "notes": ["The gradients are for atoms at rest. Vzz is the tensor's principal value of largest size. A coupling is the size of eQVzz/h, for the isotope's tabulated quadrupole moment Q (Stone, IAEA, INDC(NDS)-0833, 2021). A site's number counts its element's sites in the structure's order.", "Spin–orbit coupling is left out, which can move the gradients at and beside Sb and Te. In our tests it moved some heavy elements' by next to nothing, and Bi's in Bi₂Se₃ by over half.", "The remaining notes are on the crystal's structure and ground state.", "The gap in r²SCAN+rVV10 is typically 20 to 30% too narrow, by our tests.", "With spin–orbit coupling a gap in r²SCAN+rVV10 is usually too narrow, so it needn't be nearer the real one than the gap without."], "caution": "The crystal's structure or ground state is in some doubt; see the notes after the results.", "values": {"sites": {"Ca1": {"Vzz_1e21_V_per_m2": 0.27, "asymmetry": 0.0, "isotope": "43Ca", "quadrupole_coupling_size_MHz": 0.266, "highest_NQR_line_MHz": 0.057}, "Ca2": {"Vzz_1e21_V_per_m2": 0.3, "asymmetry": 0.0, "isotope": "43Ca", "quadrupole_coupling_size_MHz": 0.295, "highest_NQR_line_MHz": 0.063}, "Sb": {"Vzz_1e21_V_per_m2": 0.54, "asymmetry": 0.0, "Vzz_axis": "along c", "isotope": "121Sb", "quadrupole_coupling_size_MHz": 7.06, "highest_NQR_line_MHz": 2.12}, "Te": {"Vzz_1e21_V_per_m2": 0.76, "asymmetry": 0.0}, "S1": {"Vzz_1e21_V_per_m2": 1.34, "asymmetry": 0.0, "isotope": "33S", "quadrupole_coupling_size_MHz": 2.25, "highest_NQR_line_MHz": 1.13}, "S2": {"Vzz_1e21_V_per_m2": -0.52, "asymmetry": 0.0, "isotope": "33S", "quadrupole_coupling_size_MHz": 0.876, "highest_NQR_line_MHz": 0.438}}}, "structure": {"cell": {"a": 4.083, "c": 60.004}, "sites": [["Ca", "3a", 0, 0, 0], ["Ca", "6c", 0, 0, 0.2794], ["Sb", "6c", 0, 0, 0.4433], ["Te", "6c", 0, 0, 0.1939], ["S", "6c", 0, 0, 0.0804], ["S", "6c", 0, 0, 0.3603]], "relaxed_in": "r²SCAN+rVV10", "starting_structure": "a calculated one, made by putting other elements into a structure from the Materials Project or the Crystallography Open Database and relaxing it with the learned potential PET-OMat"}, "ground_state": {"method": "r²SCAN+rVV10", "program": "dft", "energy_above_hull_meV_per_atom": 31, "magnetic_order": "none"}, "notes_on_the_results": {"notes": ["By Löwdin's projections, Sb's p orbital along the axis of Vzz holds 0.85 electrons, and the two across it 0.85 each on average. These counts move charge from anions to cations, so they compare only between sites with like neighbours, and to about 0.03 electron. In our tests an imbalance of under 0.2 electron followed the gradient poorly.", "The remaining notes are on the crystal's structure and ground state.", "The crystal's relaxation moved far from the starting structure."]}, "run_times": {"this_property": ["r²SCAN+rVV10 single point with electric field gradients (11 atoms, 169 k-points): 20 s on 4 vCPUs (AMD EPYC).", "r²SCAN+rVV10 single point (11 atoms, 169 k-points): 24 s on 4 vCPUs (AMD EPYC).", "Together these used 2.9 vCPU-minutes."]}}